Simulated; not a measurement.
{"step": "cyclo[CH2CH2CH2CHCH]* → cyclo[CH2CH2CHCHCH]* + H*", "face": "ScSi(010)", "about": "Part of a network of reactions for the thermal atomic layer deposition of ScSi on itself. The slab was cut from the crystal at rev-vdW-DF2's lattice (a = 3.975, b = 9.870, c = 3.658 Å), and is 7.6 Å thick, with its lowest 50% of atoms held and Sc and Si outermost. In rev-vdW-DF2 it had the lowest surface energy of 26 endings of 9 low-index faces that aren't polar, each in its smallest cell, at chemical potentials midway between those of the film's equilibria with its two neighbouring solids. In rev-vdW-DF2's tests of this slab with Cl, CO and an adatom, a finer k-mesh than the energies' moved an energy of adsorption by up to 0.01 eV (0.6%), a wider cell (where the site was the same) by 0.007 eV (0.3%), and more held layers by 0.02 eV (1.1%), where the percentages are of those energies' mean size. Its low work function can bring the program's warning of density in the vacuum, but 7.5 Å more vacuum moved the energies of HN(CH₃)₂, CH₃ and Br by at most 0.001 eV (0.1% of their binding).", "method": "Plane-wave PAW DFT in our DFT code. rev-vdW-DF2 made the structures and vibrations, from starts that learned potentials proposed, and r²SCAN+rVV10, optB88-vdW and RPBE are single points on those structures. optB88-vdW is close kin to rev-vdW-DF2, so their agreement shows little, and RPBE has no dispersion, so it binds large fragments too weakly. A star marks what is adsorbed. Each fragment is alone in its cell on a clean face, where a film that grows is crowded and rough. Energies are electronic, with no zero-point energy unless they say so. The slab is Sc32Si32, with its lowest 32 atoms held, in a cell of 1.16 nm² by 25 Å, with a dipole correction. Its k-mesh is 2×2 shifted for structures and 3×3 for energies, which are extrapolated from a Gaussian smearing of 0.2 eV. Each energy had a search for lower electronic states. rev-vdW-DF2's also tested for a magnet, and the other methods have spin only where it found one. Wavenumbers are with the slab held still, so by the reduced mass the stretch of a bond to one of its atoms is too low, by up to about half where that atom is much the lighter. Reactants and products are each at their lowest found, and apart, from runs that aren't among those timed here. Free molecules and solids were relaxed in rev-vdW-DF2 too, in cells and meshes of their own, and each method has one cutoff for them and the slab. Atoms count as bonded within 1.22 times the sum of their covalent radii plus 0.1 Å, and hollows of different stacking aren't told apart.", "search": "The learned potential PET-MAD began 18 scans and 40 guesses with the bonds half made, and refined the lowest, which it also tried at 24 other places. Another learned potential climbed from 32 copies of the lowest tops. DFT tried 3 of the lowest paths, and a lower one may exist. Moves between sites and conformers are taken to be faster than the step. One calculator jumped between all these structures, which is the likely cause of any warning on its trajectory's energy.", "known_errors": ["Against 15 barriers of small molecules on Ru, Rh, Ir and NiAl, derived from measurements (three are those of functionals that match molecular beams, one of them RPBE), the mean absolute error was 0.41 eV (46% of the mean size) in rev-vdW-DF2, 0.50 (55%) in r²SCAN+rVV10, 0.35 (39%) in optB88-vdW and 0.16 (18%) in RPBE. On average rev-vdW-DF2 put the 7 from the gas 0.56 eV (77%) too low, the 5 splittings on the surface 0.29 eV (31%) too low and the 3 recombinations 0.28 eV (22%) too high. In rev-vdW-DF2, 29 differences between them of over 0.2 eV (0.87 on average) were 58% off, and 86% had the right sign. So rev-vdW-DF2 missed our pass mark (0.2 eV and 25%, with differences under 50% off and 85% right in sign). RPBE met it. Trends between faces are barely tested. No measured case had a halogen, a precursor or a large ligand, or was on Mo or a silicide.", "A random 162 steps were searched again on PET-MAD alone, about three times as hard and from another seed. In rev-vdW-DF2 its top was over 0.1 eV lower (about 14% of a typical barrier) in 24, and that much higher in 11. Only 10 of the lower ones were converged saddles that lead to the products, and those were at most 0.5 eV lower.", "As a test of the program alone, VASP made r²SCAN+rVV10 single points on the same structures for 1099 steps of smaller fragments without spin. Its barriers differed from our DFT code's by a mean 0.004 eV (0.6% of their mean size), and by at most 0.03."], "outcome": "The top is a saddle that was converged on DFT's forces, with a negative curvature along its mode. DFT relaxations from its two sides gave the structures before and after it. Those could stop at 0.05 eV/Å, so either may be a shelf and no true minimum.", "top_above_the_reactants_eV": {"rev-vdW-DF2": 0.63, "r²SCAN+rVV10": 0.73, "optB88-vdW": 0.67, "RPBE": 0.78, "range": "0.15 eV, 21% of their mean size (0.10 eV without RPBE)"}, "top_above_the_free_molecule_eV": {"rev-vdW-DF2": -0.23, "r²SCAN+rVV10": -0.2, "optB88-vdW": -0.28, "RPBE": 0.84, "range": "1.12 eV, 289% of their mean size (0.08 eV without RPBE)", "signs": "differ, but only by RPBE's"}, "reaction_energy_eV": {"rev-vdW-DF2": -0.22, "r²SCAN+rVV10": -0.24, "optB88-vdW": -0.28, "RPBE": -0.18, "range": "0.10 eV, 43% of their mean size (0.06 eV without RPBE)", "signs": "agree"}, "rates": {"about": "By transition-state theory, at kT/h over the highest in free energy of the top and the two sides, with no tunnelling, diffusion or count of equivalent paths. Where two fragments meet, a constant is per site, and is to be multiplied by both coverages. The adsorbate's atoms vibrate harmonically on a rigid slab, with imaginary modes and those under 50 cm⁻¹ raised to that, which understates the entropy of what is loosely bound.", "°C": [200, 300, 400], "forward": {"rev-vdW-DF2_zero_point_change_to_the_top_eV": -0.13, "rev-vdW-DF2_prefactor_over_the_top_at_300_°C_per_s": "4.9e+12", "log10_rate_constant_per_s": {"rev-vdW-DF2": [7.3, 8.3, 9.0], "r²SCAN+rVV10": [6.2, 7.4, 8.2], "optB88-vdW": [6.9, 8.0, 8.7], "RPBE": [5.7, 6.9, 7.9], "range": [1.6, 1.4, 1.1], "range_without_RPBE": [1.1, 0.9, 0.8]}}, "backward": {"rev-vdW-DF2_zero_point_change_to_the_top_eV": 0.02, "rev-vdW-DF2_prefactor_over_the_top_at_300_°C_per_s": "1.7e+12", "log10_rate_constant_per_s": {"rev-vdW-DF2": [3.0, 4.6, 5.8], "r²SCAN+rVV10": [1.7, 3.6, 4.9], "optB88-vdW": [2.0, 3.8, 5.0], "RPBE": [1.8, 3.6, 4.9], "range": [1.3, 1.0, 0.9], "range_without_RPBE": [1.3, 1.0, 0.9]}}, "from_the_gas": {"about": "Of an ideal gas that is trapped at every collision, and then either leaves or takes this step, on 15 sites a nm².", "collisions_per_site_and_s_at_10_Pa": [9800.0, 8900.0, 8200.0], "log10_chance_per_collision": {"rev-vdW-DF2": [-0.8, -1.4, -1.7], "r²SCAN+rVV10": [-1.1, -1.6, -1.9], "optB88-vdW": [-0.4, -0.9, -1.3], "RPBE": [-12.2, -10.8, -9.7], "range": [11.8, 9.9, 8.4], "range_without_RPBE": [0.7, 0.7, 0.6]}}}, "in_rev-vdW-DF2": {"apart": {"cyclo[CH2CH2CH2CHCH]*": "C to 2 Sc; C to 1 Sc", "cyclo[CH2CH2CHCHCH]*": "C to 1 Sc (×2)", "H*": "H to 2 Sc"}, "along_the_path": {"before": {"eV_against_the_top_on_the_structures_mesh": -0.51, "parting_C11–H13_Å": 1.13, "bonded": "C to 1 Sc (×3); C to 2 Sc"}, "top": {"eV_against_the_top_on_the_structures_mesh": 0.0, "parting_C11–H13_Å": 1.58, "bonded": "C to 1 Sc (×2); C to 2 Sc; H to 1 Sc"}, "after": {"eV_against_the_top_on_the_structures_mesh": -0.61, "parting_C11–H13_Å": 2.88, "bonded": "C to 1 Sc (×2); H to 2 Sc"}}, "at_the_top": {"bonds_to_the_slab_Å": {"C1–Sc(s)": [2.38], "C3–Sc(s)": [2.51, 2.52], "C11–Sc(s)": [2.49], "H13–Sc(s)": [2.0]}, "own_bonds_Å": {"C1–C3": 1.47, "C3–C5": 1.54, "C5–C8": 1.55, "C1–C11": 1.42, "C8–C11": 1.54}, "bader_charge_e": -1.09, "bader_charges_e": {"C1": -0.19, "C3": -0.37, "C5": 0.04, "C8": 0.0, "C11": -0.1}, "work_function_eV": {"clean": 2.93, "with_it": 2.98}, "d_band_centre_of_the_bonded_atoms_when_clean_eV": 1.38, "largest_move_of_a_slab_atom_Å": 0.32, "wavenumbers_cm-1": "910i 73 79 112 151 204 293 357 494 612 645 725 768 835 868 885 897 985 991 1000 1021 1049 1133 1148 1194 1236 1247 1284 1313 1372 1420 1430 2766 2791 2894 2931 2981 3067 3094", "structure_Å": "C1 0.00 0.00 2.40; H2 -0.81 0.73 2.43; C3 -0.17 -1.43 2.10; H4 -1.22 -1.78 2.29; C5 0.91 -2.11 2.96; H6 1.27 -3.07 2.55; H7 0.53 -2.29 3.98; C8 2.04 -1.05 2.99; H9 2.79 -1.26 2.20; H10 2.60 -1.05 3.94; C11 1.34 0.29 2.74; H12 1.59 1.17 3.34; H13 2.20 0.90 1.55; Sc(s) 1.12 -0.24 0.31; Sc(s) -1.13 -2.75 0.17"}}, "notes": ["No barrier was sought between the gas and its adsorbed state."], "run_times": ["a search for a fragment's poses with the learned potential PET-MAD (77 atoms): 445 s on 16 vCPUs (AMD EPYC).", "a search for a step's saddles with the learned potential PET-MAD (77 atoms): 421 s on 16 vCPUs (AMD EPYC).", "rev-vdW-DF2 search for a saddle and its ends in our DFT code, with the learned potential PET-MAD choosing the steps, 2 runs (77 atoms): 383 to 604 s each on 16 vCPUs (AMD EPYC).", "rev-vdW-DF2 relaxation of a slab in our DFT code (64 atoms): 66 s on 16 vCPUs (Intel Xeon).", "rev-vdW-DF2 single point on a slab in our DFT code, with a search for lower electronic states, 3 runs (64 to 77 atoms): 26 to 242 s each on 16 vCPUs (AMD EPYC, Intel Xeon).", "r²SCAN+rVV10 single point on a slab in our DFT code, with a search for lower electronic states, 2 runs (64 to 77 atoms): 99 to 101 s each on 16 vCPUs (AMD EPYC).", "optB88-vdW single point on a slab in our DFT code, with a search for lower electronic states, 2 runs (64 to 77 atoms): 34 to 50 s each on 16 vCPUs (AMD EPYC).", "RPBE single point on a slab in our DFT code, with a search for lower electronic states, 2 runs (64 to 77 atoms): 48 s each on 16 vCPUs (AMD EPYC, Intel Xeon).", "searches for saddles and their ends with a learned potential, and not DFT (77 atoms): 16 s on one shared H100.", "rev-vdW-DF2 force constants of an adsorbate by finite differences in our DFT code, 3 runs (77 atoms): 295 to 485 s each on 16 vCPUs (AMD EPYC, Intel Xeon)."]}